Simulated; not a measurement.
{"title": "Si₂H₆(g) + H* → SiH₃* + SiH₄(g), at a surface Si atom on H-covered Si(001)-2×1, with one C atom just under the site", "sort": "exchange with a surface group", "process": "epitaxy on Si from the vapour, or its doping, pretreatment or contamination", "equation": "Si₂H₆(g) + H* → SiH₃* + SiH₄(g)", "surface": "H-covered Si(001)-2×1, with one C atom just under the site: rows of dimers, eight to a cell. Each dangling bond bears H. The site is a surface Si atom. In the equation, * marks a group on the surface.", "molecules": ["disilane"], "series": [{"series": "exchange with a surface group, as a guest atom changes (reaction: Si₂H₆(g) + H* → SiH₃* + SiH₄(g); crystal: Si; face: (001)-2×1; cover of the other sites: H; at a surface Si atom)", "what_changes": "a guest atom", "here": "with one C atom just under the site"}, {"series": "exchange with a surface group, as the reaction changes (crystal: Si; face: (001)-2×1; cover of the other sites: H; a guest atom: with one C atom just under the site; at a surface Si atom)", "what_changes": "the reaction", "here": "Si₂H₆(g) + H* → SiH₃* + SiH₄(g)"}], "method": {"slab": "The slab has 7 atomic layers, and was built at the bulk's r²SCAN+rVV10 lattice constants. Its lowest two layers are held, as is the underside's ending of H. The top's reconstruction and cover were chosen, and weren't tested against others. For this record DFT relaxed all but the 64 held atoms of the slab's 160 (Si₁₁₁CH₄₈), in a periodic cell of 15.37 by 15.37 Å at 90° (2.36 nm²) that is 27.5 Å high.", "dft": "Plane-wave PAW DFT in our DFT code, with a cutoff of 510 eV (around which the plane waves fade out), the single k-point (0.25, 0.25), Gaussian smearing of 0.02 eV and a dipole correction. Each gas is one molecule in a box, at the same cutoff. Structures were converged on r²SCAN+rVV10's own forces, to 0.03 eV/Å unless a doubt says otherwise, by our optimiser, in which a learned potential only chooses the next point. Each energy is then a single point with a search for lower electronic states, magnetic ones included. The values in HSE06-D3(BJ), rev-vdW-DF2, RPBE and ωB97M-V are such single points on r²SCAN+rVV10's structures, and not those methods' own minima or saddles. RPBE has no dispersion term, so can put a state that dispersion binds, as it does a large adsorbed molecule, far too high.", "search": "Paths were searched with the potential PET-MAD (PET-MAD-S 1.6, learned from r²SCAN without spin), with D3(BJ) added. From 2 choices of reacting atoms it relaxed 112 poses with the bonds half made, tried to climb from 17 of them to saddles, and drove the bonds from 10 other starts, and found 5 paths, repeats included. The choices were of these sorts: the two bonds swap partners; the molecule's Si atom gives one of its own H atoms to the leaving group, and takes the surface's. 3 of the lowest paths were then tried in DFT. The record gives one that runs downhill from the gas if there is one, and otherwise the lowest, preferring those without side reactions. Each saddle has a negative curvature in DFT, and was followed down on both sides. A lower path, or another reaction altogether, may exist. Any barrier between the gas and the path's start wasn't searched for in DFT.", "clusters": "A value “on a cluster” is the slab's in ωB97M-V, plus the named method's less ωB97M-V's on CH16Si5, which is cut from each structure around the reacting atoms, with H on its 8 cut bonds. A gas is its own cluster. Those runs are our DFT code's, all-electron and scalar-relativistic, with the functionals in x2c-TZVPPall with added diffuse functions, and with no counterpoise correction. CCSD(T) is on restricted Hartree–Fock orbitals, with a frozen core and frozen natural orbitals, in x2c-TZVPPall, and MP2 adds the step to x2c-QZVPPall with diffuse functions, without extrapolating. Whatever the cluster leaves out, such as most of a molecule's binding by dispersion, stays the hybrid's. As a test of the cut, the change from r²SCAN+rVV10 to ωB97M-V in the barrier differs by 0.06 eV between cluster and slab, or 3% of that value.", "zero_point_terms": "They are harmonic, from the vibrations of 14 atoms at and around the reacting bonds, with all the others held. Each is for r²SCAN+rVV10's own states, and needn't suit a method whose value is between others.", "warnings": "The optimiser's points go through the program's interface for dynamics, which can warn of a trajectory's energy whenever the search jumps to an unrelated structure. A real change of electronic state at a given structure shows against its single point, and is then listed as a doubt."}, "known_errors": ["This sort of step hasn't been checked against measurements. Where 17 of our saddles' energies from the gas were set against experiments, mostly for small molecules on silicon and metals, r²SCAN+rVV10 was off by 0.38 eV on average (70% of their mean size), and too low in 16. On the same structures the error was 0.30 eV (55%) in rev-vdW-DF2, 0.28 eV (51%) in RPBE.", "In 94 random steps of this kind, a second search with two to four times the tries found a path more than 0.1 eV lower, or one with no barrier, in 6, where barriers averaged 1.0 eV. Six slower ones hadn't ended, and neither search can find a mechanism that wasn't among its routes.", "On our structures, mostly of non-metals, VASP's single points repeated 133 of r²SCAN+rVV10's barriers to 0.008 eV on average (1% of their mean size), and 159 reaction energies to 0.012 eV (1%). A finer k-mesh moved such values by under 0.01 eV on average (under 1%), and by 0.17 eV at most.", "Energies are electronic ones, extrapolated to no smearing, with no zero-point, thermal or entropy terms and no spin–orbit coupling. They hold for this slab and coverage, and the slab's size wasn't varied for this case."], "reacting_bonds": {"site_and_mechanism": "the molecule's Si atom gives one of its own H atoms to the leaving group, and takes the surface's", "bonds_to_form": ["Si161–Si11", "Si161–H159", "H166–Si162"], "bonds_to_break": ["Si161–Si162", "Si161–H166", "Si11–H159"]}, "outcome": "One saddle was found on the path.", "values": [{"quantity": "barrier", "definition": "The energy of the saddle less that of the adsorbed complex. The path itself starts 0.06 eV above the latter, and no barrier between those two was calculated.", "eV": {"r²SCAN+rVV10": 1.94, "CCSD(T) on a cluster": 2.1, "HSE06-D3(BJ)": 1.92, "rev-vdW-DF2": 1.81, "RPBE": 1.61, "ωB97M-V": 1.98}, "agreement": "The slab's 4 methods with dispersion span 0.17 eV, or 9% of r²SCAN+rVV10's value.", "zero_point_term_to_add_eV": {"r²SCAN+rVV10": -0.05}}, {"quantity": "saddle's energy from the gas", "definition": "The energy of the saddle less that of the reactants apart. It's negative where the saddle lies below the gas's level.", "eV": {"r²SCAN+rVV10": 1.63, "CCSD(T) on a cluster": 1.67, "HSE06-D3(BJ)": 1.44, "rev-vdW-DF2": 1.49, "RPBE": 1.98, "ωB97M-V": 1.54}, "agreement": "The slab's 4 methods with dispersion agree on the sign, and span 0.19 eV, or 12% of r²SCAN+rVV10's value. RPBE, without dispersion, has the same sign as r²SCAN+rVV10.", "zero_point_term_to_add_eV": {"r²SCAN+rVV10": -0.01}}, {"quantity": "reverse barrier", "definition": "The energy of the saddle less that of the path's end.", "eV": {"r²SCAN+rVV10": 1.95, "CCSD(T) on a cluster": 2.1, "HSE06-D3(BJ)": 1.93, "rev-vdW-DF2": 1.84, "RPBE": 1.72, "ωB97M-V": 1.96}, "agreement": "The slab's 4 methods with dispersion span 0.12 eV, or 6% of r²SCAN+rVV10's value.", "zero_point_term_to_add_eV": {"r²SCAN+rVV10": -0.04}}, {"quantity": "largest rise", "definition": "Each method's own largest rise from one state to a later one, between the reactants and the products, among the states that it calculated. In r²SCAN+rVV10 it's from the adsorbed complex to the saddle.", "eV": {"r²SCAN+rVV10": 1.94, "CCSD(T) on a cluster": 2.1, "HSE06-D3(BJ)": 1.92, "rev-vdW-DF2": 1.81, "RPBE": 1.98, "ωB97M-V": 1.98}, "agreement": "The slab's 4 methods with dispersion span 0.17 eV, or 9% of r²SCAN+rVV10's value.", "zero_point_term_to_add_eV": {"r²SCAN+rVV10": -0.05}}, {"quantity": "adsorption energy", "definition": "The energy of the adsorbed complex less that of the reactants apart. It's negative where the gas binds, before it reacts. Only places near the reacting sites were searched.", "eV": {"r²SCAN+rVV10": -0.3, "CCSD(T) on a cluster": -0.43, "HSE06-D3(BJ)": -0.48, "rev-vdW-DF2": -0.32, "RPBE": 0.37, "ωB97M-V": -0.44}, "agreement": "The slab's 4 methods with dispersion agree on the sign, and span 0.18 eV, or 60% of r²SCAN+rVV10's value. RPBE, without dispersion, has the opposite sign to r²SCAN+rVV10.", "zero_point_term_to_add_eV": {"r²SCAN+rVV10": 0.04}}, {"quantity": "reaction energy", "definition": "The energy of the products apart less that of the reactants apart. It's negative where the step releases energy. The surface after was relaxed from this path's end, and may not be in its lowest form.", "eV": {"r²SCAN+rVV10": -0.16, "CCSD(T) on a cluster": -0.22, "HSE06-D3(BJ)": -0.27, "rev-vdW-DF2": -0.19, "RPBE": 0.1, "ωB97M-V": -0.21}, "agreement": "The slab's 4 methods with dispersion agree on the sign, and span 0.11 eV, or 69% of r²SCAN+rVV10's value. RPBE, without dispersion, has the opposite sign to r²SCAN+rVV10.", "zero_point_term_to_add_eV": {"r²SCAN+rVV10": -0.02}}, {"quantity": "reaction energy to the lowest product found", "definition": "The same equation's energy, to the lowest product of a separate search over sites and conformers, which a learned potential proposed and DFT relaxed. No path to that product was calculated. This case's series take this value. In it Si11 is bonded to C23, Si161, Si27 and Si12; Si161 is bonded to H166, H168, H167 and Si11.", "eV": {"r²SCAN+rVV10": -0.24, "HSE06-D3(BJ)": -0.35, "rev-vdW-DF2": -0.27, "RPBE": 0.03, "ωB97M-V": -0.3}, "agreement": "The slab's 4 methods with dispersion agree on the sign, and span 0.11 eV, or 46% of r²SCAN+rVV10's value."}, {"quantity": "reaction energy before anything leaves", "definition": "The energy of the path's end less that of the reactants apart.", "eV": {"r²SCAN+rVV10": -0.31, "CCSD(T) on a cluster": -0.42, "HSE06-D3(BJ)": -0.5, "rev-vdW-DF2": -0.34, "RPBE": 0.26, "ωB97M-V": -0.43}, "agreement": "The slab's 4 methods with dispersion agree on the sign, and span 0.19 eV, or 61% of r²SCAN+rVV10's value. RPBE, without dispersion, has the opposite sign to r²SCAN+rVV10.", "zero_point_term_to_add_eV": {"r²SCAN+rVV10": 0.02}}, {"quantity": "desorption energy of what leaves", "definition": "The energy of the products apart less that of the path's end. It includes the surface's relaxation afterwards, and no barrier to it was searched for.", "eV": {"r²SCAN+rVV10": 0.16, "CCSD(T) on a cluster": 0.21, "HSE06-D3(BJ)": 0.22, "rev-vdW-DF2": 0.15, "RPBE": -0.16, "ωB97M-V": 0.22}, "agreement": "The slab's 4 methods with dispersion agree on the sign, and span 0.07 eV, or 44% of r²SCAN+rVV10's value. RPBE, without dispersion, has the opposite sign to r²SCAN+rVV10.", "zero_point_term_to_add_eV": {"r²SCAN+rVV10": -0.04}}], "rate_constants": {"about": "log₁₀ of rates in s⁻¹ over one saddle at one site, by harmonic transition-state theory. Each takes its method's energies, and r²SCAN+rVV10's quantum vibrations of the atoms that the zero-point terms cover, with those under 50 cm⁻¹ raised to that. The spread is that of the methods with dispersion. It isn't the whole error, since tunnelling, other paths, anharmonic motion and the other atoms' entropy are left out. None is given where a barrier is too low for the theory, or from a molecule that the method binds by under 3kT. They haven't been checked against measurements, and aren't rates of growth or etching.", "tables": [{"of": "From the gas over the saddle. It's for a free site and an ideal gas at 1 Torr, and holds while adsorbed molecules mostly desorb again. None is given where they would mostly fill the site.", "rates": [{"celsius": 400, "log10_per_second": {"r²SCAN+rVV10": -10.1, "CCSD(T) on a cluster": -10.4, "HSE06-D3(BJ)": -8.6, "rev-vdW-DF2": -9.1, "RPBE": -12.7, "ωB97M-V": -9.4}, "spread_in_decades": 1.8}, {"celsius": 600, "log10_per_second": {"r²SCAN+rVV10": -7.1, "CCSD(T) on a cluster": -7.4, "HSE06-D3(BJ)": -6.0, "rev-vdW-DF2": -6.4, "RPBE": -9.2, "ωB97M-V": -6.6}, "spread_in_decades": 1.4}, {"celsius": 800, "log10_per_second": {"r²SCAN+rVV10": -5.2, "CCSD(T) on a cluster": -5.4, "HSE06-D3(BJ)": -4.3, "rev-vdW-DF2": -4.6, "RPBE": -6.9, "ωB97M-V": -4.8}, "spread_in_decades": 1.1}, {"celsius": 1000, "log10_per_second": {"r²SCAN+rVV10": -3.9, "CCSD(T) on a cluster": -4.1, "HSE06-D3(BJ)": -3.1, "rev-vdW-DF2": -3.4, "RPBE": -5.3, "ωB97M-V": -3.5}, "spread_in_decades": 1.0}]}, {"of": "From the adsorbed complex over the saddle. The molecule can desorb instead, so this doesn't rank gases by how readily they react.", "rates": [{"celsius": 400, "log10_per_second": {"r²SCAN+rVV10": -1.8, "CCSD(T) on a cluster": -3.0, "HSE06-D3(BJ)": -1.6, "rev-vdW-DF2": -0.8, "RPBE": null, "ωB97M-V": -2.1}, "spread_in_decades": 2.2}, {"celsius": 600, "log10_per_second": {"r²SCAN+rVV10": 1.5, "CCSD(T) on a cluster": 0.6, "HSE06-D3(BJ)": 1.6, "rev-vdW-DF2": 2.2, "RPBE": null, "ωB97M-V": 1.3}, "spread_in_decades": 1.6}, {"celsius": 800, "log10_per_second": {"r²SCAN+rVV10": null, "CCSD(T) on a cluster": 2.8, "HSE06-D3(BJ)": 3.6, "rev-vdW-DF2": 4.1, "RPBE": null, "ωB97M-V": 3.4}}, {"celsius": 1000, "log10_per_second": {"r²SCAN+rVV10": null, "CCSD(T) on a cluster": 4.3, "HSE06-D3(BJ)": 5.0, "rev-vdW-DF2": null, "RPBE": null, "ωB97M-V": 4.8}}]}, {"of": "Backwards from the path's end over the saddle. The molecule can desorb instead, so this doesn't rank gases by how readily they react.", "rates": [{"celsius": 400, "log10_per_second": {"r²SCAN+rVV10": null, "CCSD(T) on a cluster": null, "HSE06-D3(BJ)": -2.7, "rev-vdW-DF2": null, "RPBE": null, "ωB97M-V": null}}]}]}, "notes": ["HSE06-D3(BJ)'s values are less sure, since the program warned of the saddle (dispersion reference change)."], "states": {"about": "All of these are r²SCAN+rVV10's, unless a key names another method. An atom's number is its place in the cell, and a bonded neighbour is any atom within about 1.3 times the sum of the covalent radii, which at a saddle can be a mere contact. Energies count from the surface before the step, with any arriving gas far away. An imaginary wavenumber is from DFT's curvature along a direction that the optimiser's model gave, so its size is a lower limit. Stiff vibrations are the harmonic ones above 1300 cm⁻¹, of the atoms around the reacting bonds alone. Bader's charges are left out where their basins were doubtful, and on a slab with covalent bonds between like atoms, where their signs can mislead. Löwdin's are on another scale, and are too positive by the electrons that their orbitals miss, as their mean shows. A slab's gap and edges are those of the whole thin slab at its k-points, surface states and underside included, so they aren't the material's own. Those points omit Γ, so they can overstate even the slab's gap, and serve only to compare states. Where a molecule has no bound empty level, its LUMO is a state of its box. The dipole is the whole cell's, and is positive where its positive end is on top.", "in_order": [{"state": "the surface before the step", "is": "a minimum", "lengths_Å": {"Si11–H159": 1.49}, "stiff_vibrations_per_cm": [2153, 2160], "bonded_neighbours_Å": {"Si11": "H159 1.49, C23 1.97, Si27 2.40, Si12 2.43", "H159": "Si11 1.49"}, "loewdin_charges_e": {"Si11": 0.41, "H159": -0.06, "mean of all atoms": 0.04}, "gap_eV": {"r²SCAN+rVV10": 1.84, "HSE06-D3(BJ)": 2.3}, "band_edges_from_the_vacuum_eV": {"r²SCAN+rVV10": {"highest_filled": -5.36, "lowest_empty": -3.52}, "HSE06-D3(BJ)": {"highest_filled": -5.61, "lowest_empty": -3.31}}, "dipole_e_Å": 0.21}, {"state": "the arriving gas", "is": "a molecule of Si₂H₆", "lengths_Å": {"H166–Si162": 3.17, "Si161–Si162": 2.34, "Si161–H166": 1.48}, "stiff_vibrations_per_cm": [2209, 2214, 2215, 2216, 2224, 2225], "bonded_neighbours_Å": {"Si161": "H166 1.48, H167 1.48, H168 1.48, Si162 2.34", "Si162": "H165 1.48, H164 1.48, H163 1.48, Si161 2.34", "H166": "Si161 1.48"}, "loewdin_charges_e": {"Si161": 0.4, "Si162": 0.4, "H166": -0.07, "mean of all atoms": 0.05}, "homo_lumo_gap_eV": {"r²SCAN+rVV10": 7.19, "HSE06-D3(BJ)": 7.45}}, {"state": "the adsorbed complex", "is": "a minimum off the path, the lowest that was found with the gas whole, which may lie at another site", "energy_eV": -0.3, "lengths_Å": {"H166–Si162": 3.19, "Si161–Si162": 2.35, "Si161–H166": 1.49, "Si161–H159": 2.83, "Si162–H159": 2.85}, "stiff_vibrations_per_cm": [2153, 2160, 2190, 2200, 2206, 2207, 2213, 2216], "bonded_neighbours_Å": {"H159": "Si11 1.49", "Si161": "H166 1.49, H168 1.49, H167 1.49, Si162 2.35", "Si162": "H163 1.48, H165 1.49, H164 1.49, Si161 2.35", "H166": "Si161 1.49"}, "loewdin_charges_e": {"H159": -0.09, "Si161": 0.37, "Si162": 0.38, "H166": -0.07, "mean of all atoms": 0.04}, "gap_eV": {"r²SCAN+rVV10": 1.84, "HSE06-D3(BJ)": 2.3}, "dipole_e_Å": 0.19}, {"state": "the path's start", "is": "a minimum", "energy_eV": -0.25, "lengths_Å": {"Si161–Si11": 4.35, "Si161–H159": 2.91, "H166–Si162": 3.17, "Si161–Si162": 2.34, "Si161–H166": 1.49, "Si11–H159": 1.49}}, {"state": "the saddle", "is": "a saddle", "energy_eV": 1.63, "lengths_Å": {"Si161–Si11": 3.09, "Si161–H159": 2.14, "H166–Si162": 1.55, "Si161–Si162": 2.61, "Si161–H166": 1.87, "Si11–H159": 1.52}, "angles_deg": {"Si162–Si161–Si11": 149, "H166–Si161–Si11": 167, "H159–Si11–Si161": 39, "Si162–Si161–H159": 173, "H166–Si161–H159": 150, "Si11–H159–Si161": 114, "Si161–Si162–H166": 45, "Si161–H166–Si162": 99}, "imaginary_wavenumber_per_cm": 78, "stiff_vibrations_per_cm": [1789, 2009, 2083, 2099, 2157, 2176, 2240, 2260], "bonded_neighbours_Å": {"Si11": "H159 1.52, C23 1.96, Si27 2.41, Si12 2.44", "H159": "Si11 1.52", "Si161": "H168 1.51, H167 1.51, H166 1.87, Si162 2.61", "Si162": "H165 1.48, H164 1.48, H163 1.49, H166 1.55, Si161 2.61", "H166": "Si162 1.55, Si161 1.87"}, "loewdin_charges_e": {"Si11": 0.44, "H159": -0.06, "Si161": 0.09, "Si162": 0.6, "H166": -0.02, "mean of all atoms": 0.04}, "gap_eV": {"r²SCAN+rVV10": 1.73, "HSE06-D3(BJ)": 2.21}, "dipole_e_Å": 0.23}, {"state": "the path's end", "is": "a minimum", "energy_eV": -0.31, "lengths_Å": {"Si161–Si11": 2.35, "Si161–H159": 1.49, "H166–Si162": 1.48, "Si161–Si162": 3.98, "Si161–H166": 3.91, "Si11–H159": 3.14}, "stiff_vibrations_per_cm": [2160, 2198, 2205, 2212, 2230, 2236, 2240, 2241], "bonded_neighbours_Å": {"Si11": "C23 1.98, Si161 2.35, Si27 2.41, Si12 2.43", "H159": "Si161 1.49", "Si161": "H168 1.49, H167 1.49, H159 1.49, Si11 2.35", "Si162": "H163 1.48, H164 1.48, H166 1.48, H165 1.48", "H166": "Si162 1.48"}, "loewdin_charges_e": {"Si11": 0.26, "H159": -0.08, "Si161": 0.38, "Si162": 0.54, "H166": -0.07, "mean of all atoms": 0.04}, "gap_eV": {"r²SCAN+rVV10": 1.83, "HSE06-D3(BJ)": 2.3}, "dipole_e_Å": 0.21}, {"state": "the surface after the step", "is": "a minimum", "lengths_Å": {"Si161–Si11": 2.35, "Si161–H159": 1.49, "Si11–H159": 3.15}, "stiff_vibrations_per_cm": [2156, 2198, 2204, 2218], "bonded_neighbours_Å": {"Si11": "C23 1.98, Si161 2.35, Si27 2.41, Si12 2.43", "H159": "Si161 1.49", "Si161": "H168 1.48, H159 1.49, H167 1.49, Si11 2.35"}, "loewdin_charges_e": {"Si11": 0.26, "H159": -0.08, "Si161": 0.39, "mean of all atoms": 0.04}, "gap_eV": {"r²SCAN+rVV10": 1.84, "HSE06-D3(BJ)": 2.3}, "band_edges_from_the_vacuum_eV": {"r²SCAN+rVV10": {"highest_filled": -5.36, "lowest_empty": -3.52}, "HSE06-D3(BJ)": {"highest_filled": -5.61, "lowest_empty": -3.31}}, "dipole_e_Å": 0.2}, {"state": "the leaving gas", "is": "a molecule of SiH₄", "lengths_Å": {"H166–Si162": 1.48}, "stiff_vibrations_per_cm": [2235, 2242, 2242, 2244], "bonded_neighbours_Å": {"Si162": "H163 1.48, H166 1.48, H164 1.48, H165 1.48", "H166": "Si162 1.48"}, "loewdin_charges_e": {"Si162": 0.56, "H166": -0.08, "mean of all atoms": 0.05}, "homo_lumo_gap_eV": {"r²SCAN+rVV10": 8.81, "HSE06-D3(BJ)": 9.02}}]}, "structures": {"about": "Positions in Å of the reacting groups and the atoms that hold them, with the vacuum along +z. The slab is periodic in its plane, so two bonded atoms may be printed a cell apart. The minima and saddles are r²SCAN+rVV10's.", "the path's start": "Si11 8.27 7.34 14.61; Si12 10.66 7.61 14.90; C23 7.90 5.77 13.49; Si27 7.75 9.51 13.71; H159 7.63 7.14 15.94; Si161 5.91 6.20 18.08; Si162 7.94 5.28 18.76; H163 8.20 5.65 20.18; H164 7.90 3.79 18.67; H165 9.07 5.78 17.94; H166 4.82 5.78 19.00; H167 5.98 7.68 18.09; H168 5.55 5.75 16.71", "the saddle": "Si11 8.28 7.35 14.60; Si12 10.68 7.63 14.91; C23 7.90 5.76 13.51; Si27 7.75 9.52 13.70; H159 7.51 7.21 15.90; Si161 8.66 6.42 17.53; Si162 10.11 5.21 19.33; H163 10.29 5.11 20.81; H164 9.71 3.88 18.83; H165 11.37 5.73 18.75; H166 8.96 6.26 19.37; H167 8.76 7.88 17.90; H168 7.25 6.13 17.98", "the path's end": "Si11 8.26 7.35 14.63; Si12 10.66 7.62 14.90; C23 7.89 5.76 13.51; Si27 7.77 9.51 13.69; H159 5.95 8.32 16.53; Si161 7.18 7.51 16.71; Si162 9.43 4.94 18.76; H163 10.78 4.65 19.30; H164 8.79 3.68 18.31; H165 9.56 5.86 17.60; H166 8.60 5.58 19.80; H167 8.09 8.27 17.61; H168 6.80 6.24 17.38"}, "run_times": ["relaxations with the learned potential PET-MAD and D3(BJ) (160 atoms): 36 s on 8 vCPUs (AMD EPYC).", "search for the step's paths with the learned potential PET-MAD and D3(BJ) (168 atoms): 4,912 s on 16 vCPUs (AMD EPYC).", "r²SCAN+rVV10 relaxation in our DFT code, with the learned potential PET-MAD choosing the steps, 7 runs (160 to 168 atoms): 55 to 103 s each on 16 vCPUs (AMD EPYC).", "r²SCAN+rVV10 single point in our DFT code, with a search for lower electronic states, 10 runs (160 to 168 atoms): 119 to 219 s each on 16 vCPUs (AMD EPYC, AMD EPYC 9755).", "r²SCAN+rVV10 relaxation of a molecule in our DFT code, with the learned potential PET-MAD choosing the steps, 2 runs (5 to 8 atoms): 16 to 25 s each on 8 vCPUs (AMD EPYC, Intel Xeon).", "r²SCAN+rVV10 single point of a molecule in our DFT code, with a search for lower electronic states, 2 runs (5 to 8 atoms): 25 to 28 s each on 8 vCPUs (AMD EPYC).", "r²SCAN+rVV10 search for saddles and their ends in our DFT code, with the learned potential PET-MAD choosing the steps (168 atoms): 1,441 s on 16 vCPUs (AMD EPYC).", "search for the lowest product with the learned potential PET-MAD and D3(BJ) (168 atoms): 250 s on 16 vCPUs (Intel Xeon).", "rev-vdW-DF2 single point in our DFT code, with a search for lower electronic states, 2 runs (160 to 163 atoms): 80 to 386 s each on 16 vCPUs (AMD EPYC, Intel Xeon Platinum 8375C).", "RPBE single point in our DFT code, with a search for lower electronic states, 2 runs (160 to 163 atoms): 57 to 104 s each on 16 vCPUs (AMD EPYC, Intel Xeon 6975P-C).", "HSE06-D3(BJ) single point in our DFT code, with a search for lower electronic states (163 atoms): 22 s on one H100.", "ωB97M-V single point in our DFT code, with a search for lower electronic states (163 atoms): 79 s on one H100.", "rev-vdW-DF2 single point of a molecule in our DFT code, with a search for lower electronic states, 2 runs (5 to 8 atoms): 11 to 13 s each on 8 vCPUs (AMD EPYC, Intel Xeon).", "RPBE single point of a molecule in our DFT code, with a search for lower electronic states, 2 runs (5 to 8 atoms): 6 to 10 s each on 8 vCPUs (AMD EPYC).", "HSE06-D3(BJ) single point of a molecule in our DFT code, with a search for lower electronic states, 2 runs (5 to 8 atoms): 13 to 21 s each on 8 vCPUs (AMD EPYC).", "ωB97M-V single point of a molecule in our DFT code, with a search for lower electronic states, 2 runs (5 to 8 atoms): 54 to 58 s each on 8 vCPUs (AMD EPYC).", "HSE06-D3(BJ) single point in our DFT code, with a search for lower electronic states (160 atoms): 26 s on one H200.", "ωB97M-V single point in our DFT code, with a search for lower electronic states (160 atoms): 73 s on one H200.", "rev-vdW-DF2 single points on 4 structures in our DFT code, with a search for lower electronic states (168 atoms): 431 s on 16 vCPUs (AMD EPYC).", "RPBE single points on 4 structures in our DFT code, with a search for lower electronic states (168 atoms): 317 s on 16 vCPUs (AMD EPYC).", "HSE06-D3(BJ) single points on 4 structures in our DFT code, with a search for lower electronic states (168 atoms): 80 s on one H200.", "ωB97M-V single points on 4 structures in our DFT code, with a search for lower electronic states (168 atoms): 281 s on one H200.", "r²SCAN+rVV10 force constants by finite differences in our DFT code, 5 runs (160 to 168 atoms): 568 to 1,514 s each on 16 vCPUs (AMD EPYC).", "r²SCAN+rVV10 force constants by finite differences in our DFT code, 2 runs (5 to 8 atoms): 80 to 87 s each on 8 vCPUs (AMD EPYC).", "single points of a molecule or a capped cluster in HSE06-D3(BJ), ωB97M-V, r²SCAN+rVV10, in a triple-zeta basis, in our DFT code, 7 runs (5 to 22 atoms): 5 to 22 s each on 8 vCPUs (AMD EPYC, Intel Xeon).", "CCSD(T) of a molecule or a capped cluster in a triple-zeta basis, with MP2 in a quadruple-zeta one, in our DFT code, 4 runs (5 to 17 atoms): 6 to 93 s each on 8 vCPUs (AMD EPYC).", "CCSD(T) of a molecule or a capped cluster in a triple-zeta basis, with MP2 in a quadruple-zeta one, in our DFT code, 3 runs (22 atoms): 90 to 128 s each on 16 vCPUs (AMD EPYC)."]}